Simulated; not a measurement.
{"formula": "BiZnF5", "space_group": "C2/c", "property": "relaxed structure and formation energy", "method": {"name": "r²SCAN", "program": "dft", "known_error": "On oxides and halides in our tests, it missed measured formation enthalpies by 0.07 eV per atom and volumes by 1% on average. Its competing phases and elements may have used any of our builds. Put on one zero, their energies agreed within 0.13 meV per atom in nine of ten, but about one magnetic run in fifty ended in another state."}, "notes": ["A learned potential took the relaxation's first steps, and DFT finished it. No distortion of lower symmetry was looked for, except any that an order of spins or orbitals brings, so the crystal may be unstable against one.", "The values with spin–orbit coupling rest on a further run, with no atom moved. All the others leave it out. In our tests on four compounds of Pb, formation energies lay 0.12 eV per atom below measured enthalpies on average without the coupling, and 0.03 below with it.", "The hull is built from a list of measured and predicted phases of these elements, in the same method. Most of those were relaxed by a learned potential and then loosely by DFT, which in a few left the potential's cell as it was.", "Without spin–orbit coupling, which lowers free atoms of Tl, Pb, Bi and Po, the cohesive energy is too high.", "A label such as F1 counts that element's sites, in the structure's order.", "The formation energy is relative to rhombohedral Bi, hcp Zn and F₂ molecules.", "Without spin–orbit coupling, the gap in r²SCAN of a compound of Pb, Bi or Po can be far wider than the real one, as it is in PbTe and Bi₂Te₃.", "With spin–orbit coupling a gap in r²SCAN is usually too narrow, so it needn't be nearer the real one than the gap without."], "structure": {"cell": {"a": 9.16, "b": 6.74, "c": 7.724, "beta": 114.88}, "sites": [["Bi", "4e", 0, 0.4465, 0.25], ["Zn", "4a", 0, 0, 0], ["F", "4e", 0, 0.0918, 0.25], ["F", "8f", 0.0033, 0.3071, 0.9582], ["F", "8f", 0.2357, 0.0091, 0.6194]], "relaxed_in": "r²SCAN", "before_relaxation": {"source": "a calculated one from the Alexandria database", "space_group": "C2/c", "cell": {"a": 9.284, "b": 6.843, "c": 7.819, "beta": 114.9}, "sites": [["Bi", "4e", 0, 0.4465, 0.25], ["Zn", "4a", 0, 0, 0], ["F", "4e", 0, 0.0982, 0.25], ["F", "8f", 0.0072, 0.309, 0.9626], ["F", "8f", 0.236, 0.0176, 0.6213]]}}, "values": {"formation_energy_eV_per_atom": -2.542, "energy_above_hull_meV_per_atom": 61, "cohesive_energy_eV_per_atom": 3.71, "band_gap_eV": 4.47, "gap_is_direct": true, "least_direct_gap_eV": 4.47, "density_g_per_cm3": 5.67, "volume_Å3_per_atom": 15.45, "magnetic_order": "none", "formation_energy_with_spin_orbit_eV_per_atom": -2.455, "band_gap_with_spin_orbit_eV": 3.88, "least_direct_gap_with_spin_orbit_eV": 3.88, "dimensions_of_bonding": 3, "is_polar": false, "nearest_neighbours_Å": {"Zn–F": 1.96, "Bi–F": 2.22}, "neighbours": {"Bi": "7 F at 2.22 to 2.45 Å [distorted BiF₇ pentagonal bipyramid]", "Zn": "6 F (2 at 1.96, 2 at 2.03 and 2 at 2.10 Å) [ZnF₆ octahedron, angles 81 to 99°]", "F1": "2 Zn at 2.03 Å (144° apart) and 1 Bi at 2.39 Å", "F2": "1 Zn at 2.10 Å and 2 Bi at 2.30 and 2.45 Å", "F3": "1 Zn at 1.96 Å and 1 Bi at 2.22 Å (Zn–F–Bi 174°)"}, "shortest_distances_of_other_pairs_Å": {"Bi–Zn": 3.58, "Zn–Zn": 3.86, "Bi–Bi": 3.93}, "lowest_mixture_of_other_formulas": [{"formula": "BiF3", "space_group": "Pnma", "share_of_atoms": 0.571, "formation_energy_eV_per_atom": -2.612, "structure_is_from": "the Materials Project"}, {"formula": "ZnF2", "space_group": "P4_2/mnm", "share_of_atoms": 0.429, "formation_energy_eV_per_atom": -2.591, "structure_is_from": "the Materials Project"}], "energy_above_that_mixture_meV_per_atom": 61}, "notes_on_the_results": {"notes": ["Through its 7 F, Bi shares edges with 2 Bi and 2 Zn, and corners with 4 Zn. Through its 6 F, Zn shares edges with 2 Bi, and corners with 4 Bi and 2 Zn (Zn–F–Zn 144°).", "Learned potentials relaxed some other structures of this formula and put them higher, and DFT didn't calculate them, so one may still be lower. Of those with another symmetry than this one, the nearest are in space groups Cc and P2_1/c, and are estimated to lie about 10 and 55 meV per atom higher.", "The relaxed crystal is itself among the listed phases, one from Alexandria.", "No moments survive from a start with parallel spins.", "The band gap is direct, at the zone-boundary point k = (0.5, 0.5, 0). Here k is in the reciprocal axes of the conventional cell."]}, "run_times": {"relaxation_and_ground_state": ["The learned potential PET-MAD, first guess at the structure, which DFT may not use (14 atoms): 16 s on 4 vCPUs (AMD EPYC).", "r²SCAN single point, 3 runs (14 atoms): from 8 s (32 k-points) to 22 s (192 k-points) on 4 vCPUs (AMD EPYC), summing to 45 s.", "r²SCAN relaxation (14 atoms, 48 k-points, 7 steps): 9 s on 16 vCPUs (AMD EPYC).", "r²SCAN single point with band energies (14 atoms, 48 k-points, bands at 102 k-points): 8 s on 16 vCPUs (AMD EPYC).", "r²SCAN single point with band energies (14 atoms, 48 k-points, bands at 49 k-points): 17 s on 4 vCPUs (AMD EPYC).", "r²SCAN+SOC single point with band energies, 2 runs (14 atoms, 32 k-points): 7 s (bands at 12 k-points) and 12 s (with a search for the band edges over many further k-points) on 16 vCPUs (AMD EPYC).", "Together these used 15 vCPU-minutes."]}}